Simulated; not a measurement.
{"formula": "NaCuMnCl5", "space_group": "C2/c", "property": "relaxed structure and formation energy", "method": {"name": "r²SCAN+U+rVV10 (U = 1.7 eV on Mn)", "program": "dft", "known_error": "On oxides and halides with a U in our tests, it missed measured formation enthalpies by 0.03 eV per atom and volumes by 2% on average. Its competing phases and elements may have used any of our builds. Put on one zero, their energies agreed within 0.13 meV per atom in nine of ten, but about one magnetic run in fifty ended in another state."}, "notes": ["A learned potential took the relaxation's first steps, and DFT finished it. No distortion of lower symmetry was looked for, except any that an order of spins or orbitals brings, so the crystal may be unstable against one.", "The hull is built from a list of measured and predicted phases of these elements, in the same method. Most of those were relaxed by a learned potential and then loosely by DFT, which in a few left the potential's cell as it was.", "The energies of the metals with a U, and of O₂, F₂ and Cl₂, each have a shift that is fitted to measured formation enthalpies.", "A label such as Cl1 counts that element's sites, in the structure's order.", "The formation energy is relative to bcc Na, fcc Cu, Mn's fitted energy and Cl₂'s fitted energy.", "Our list of phases has no other structure of this formula, so none was compared.", "r²SCAN binds monovalent Cu in halides too weakly against divalent Cu and the metal, by 0.3 to 0.5 eV for each Cu atom in our tests against measurement. So it makes the real CuCl, CuBr and CuI unstable, and halides with less Cu too stable.", "Its gap is called direct or indirect in the zone of the magnetic cell, which is twice as large as the crystal's primitive cell and folds its bands.", "r²SCAN+U+rVV10 can choose the wrong magnetic order, or give one to a crystal that really has none."], "caution": "Some of these results are doubtful; see the notes after them.", "structure": {"cell": {"a": 7.928, "b": 10.364, "c": 9.92, "beta": 102.49}, "sites": [["Na", "4c", 0.25, 0.25, 0], ["Cu", "4e", 0, 0.103, 0.25], ["Mn", "4e", 0, 0.4369, 0.25], ["Cl", "4e", 0, 0.6605, 0.25], ["Cl", "8f", 0.0551, 0.2564, 0.4159], ["Cl", "8f", 0.2107, 0.0396, 0.8332]], "relaxed_in": "r²SCAN+U+rVV10 (U = 1.7 eV on Mn)", "before_relaxation": {"source": "a calculated one from the Alexandria database", "space_group": "C2/c", "cell": {"a": 8.051, "b": 10.178, "c": 10.485, "beta": 101.1}, "sites": [["Na", "4c", 0.25, 0.25, 0], ["Cu", "4e", 0, 0.0638, 0.25], ["Mn", "4e", 0, 0.3965, 0.25], ["Cl", "4e", 0, 0.6171, 0.25], ["Cl", "8f", 0.0478, 0.2239, 0.4134], ["Cl", "8f", 0.2134, 0.0913, 0.7759]]}}, "values": {"formation_energy_eV_per_atom": -1.262, "energy_above_hull_meV_per_atom": 149, "band_gap_eV": 0.7, "gap_is_direct": false, "least_direct_gap_eV": 0.73, "density_g_per_cm3": 2.66, "volume_Å3_per_atom": 24.87, "magnetic_order": "antiferromagnetic", "kind_of_order_is_decided_in_this_method": true, "net_moment_μB_per_formula_unit": 0.0, "dimensions_of_bonding": 3, "is_polar": false, "nearest_neighbours_Å": {"Cu–Cl": 2.25, "Mn–Cl": 2.32, "Na–Cl": 2.71}, "neighbours": {"Na": "6 Cl (2 at 2.71, 2 at 2.72 and 2 at 2.97 Å)", "Cu": "4 Cl (2 at 2.25 and 2 at 2.26 Å) [CuCl₄, with angles of 91, 98, 101 and 138°]", "Mn": "5 Cl (1 at 2.32, 2 at 2.47 and 2 at 2.61 Å)", "Cl1": "1 Mn at 2.32 Å and 2 Na at 2.97 Å", "Cl2": "1 Cu at 2.26 Å, 1 Mn at 2.47 Å and 1 Na at 2.72 Å", "Cl3": "1 Cu at 2.25 Å, 1 Mn at 2.61 Å and 1 Na at 2.71 Å"}, "shortest_distances_of_other_pairs_Å": {"Cu–Mn": 3.46, "Na–Cu": 3.81, "Na–Mn": 3.99}, "lowest_mixture_of_other_formulas": [{"formula": "CuCl2", "space_group": "C2/m", "share_of_atoms": 0.375, "formation_energy_eV_per_atom": -0.73, "structure_is_from": "the Materials Project"}, {"formula": "MnCl2", "space_group": "R-3m", "share_of_atoms": 0.312, "formation_energy_eV_per_atom": -1.635, "structure_is_from": "the Materials Project"}, {"formula": "Na6MnCl8", "space_group": "Fm-3m", "share_of_atoms": 0.312, "formation_energy_eV_per_atom": -2.003, "structure_is_from": "the Materials Project"}], "energy_above_that_mixture_meV_per_atom": 149}, "notes_on_the_results": {"notes": ["The crystal's relaxation moved far from the starting structure.", "Through its 6 Cl, Na shares edges with 2 Mn, and corners with 2 Na (Na–Cl–Na 144°), 4 Cu and 2 Mn. Through its 4 Cl, Cu shares an edge with 1 Mn, and corners with 4 Na and 2 Mn. Through its 5 Cl, Mn shares edges with 2 Na and 1 Cu, and corners with 2 Na and 2 Cu.", "Occupations of the d shells' natural orbitals, out of 1 for each spin, with U = 1.7 eV on Mn: Mn, majority 1.00 × 2, 0.99 × 2, 0.96 and minority 0.11, 0.08, 0.04, 0.03, 0.02.", "The crystal has moments on Cu, which has no U, and in our tests on such compounds the gap in r²SCAN+U+rVV10 was typically a third of HSE06's."]}, "run_times": {"relaxation_and_ground_state": ["The learned potential PET-OMat, first guess at the structure, which DFT may not use (16 atoms): 10 s on 4 vCPUs (AMD EPYC).", "r²SCAN+U+rVV10 single point (16 atoms, 24 k-points, spin-polarised): 12 min on 4 vCPUs (Intel Xeon).", "r²SCAN+U+rVV10 single point, 3 runs (32 atoms, spin-polarised, light settings): from 41 s (24 k-points) to 52 s (21 k-points) on 16 vCPUs (Intel Xeon), summing to 2.2 min.", "r²SCAN+U+rVV10 search for the lowest filling of the orbitals (16 atoms, 9 k-points, spin-polarised, light settings): 93 s on 4 vCPUs (Intel Xeon).", "r²SCAN+U+rVV10 single point (16 atoms, 24 k-points, spin-polarised): 28 s on 4 vCPUs (Intel Xeon).", "r²SCAN+U+rVV10 single point, 14 runs (spin-polarised): from 9 s (16 atoms, 30 k-points, light settings) to 40 s (16 atoms, 128 k-points) on 16 vCPUs, summing to 4.5 min.", "r²SCAN+U+rVV10 relaxation (16 atoms, 96 k-points, spin-polarised, 10 steps): 86 s on 16 vCPUs (Intel Xeon).", "r²SCAN+U+rVV10 single point with band energies, 3 runs (32 atoms, 48 k-points, spin-polarised): from 71 s (bands at 26 k-points) to 1.8 min (bands at 88 k-points) on 16 vCPUs (Intel Xeon), summing to 4.5 min.", "Together these used 4.3 vCPU-hours."]}}